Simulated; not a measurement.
{"formula": "CsSbS6", "space_group": "P2_1/c", "property": "band gap", "method": {"name": "HSE06, without phonons or spin–orbit coupling, but for the values that name the coupling", "program": "dft", "known_error": "In our tests on 150 semiconductors to which it gave 1 to 4 eV, HSE06 missed the measured gap by 0.3 eV on average, and was up to about 1 eV too narrow in ionic ones."}, "notes": ["The change that spin–orbit coupling makes to the gap is from HSE06 made self-consistent with it.", "Coordinates of k are in the reciprocal axes of the conventional cell."], "structure": {"cell": {"a": 5.891, "b": 14.326, "c": 11.452, "beta": 109.07}, "sites": [["Cs", "4e", 0.2333, 0.0899, 0.3132], ["Sb", "4e", 0.4144, 0.0964, 0.8847], ["S", "4e", 0.0832, 0.1906, 0.572], ["S", "4e", 0.16, 0.615, 0.6191], ["S", "4e", 0.2268, 0.7269, 0.7381], ["S", "4e", 0.2576, 0.681, 0.9145], ["S", "4e", 0.2465, 0.0654, 0.6348], ["S", "4e", 0.3796, 0.5706, 0.3756]], "relaxed_in": "r²SCAN+rVV10", "starting_structure": "a calculated one from the Materials Project"}, "values": {"band_gap_eV": 2.31, "gap_type": "indirect", "valence_top_at": "zone-boundary point k = (0.5, 0, 0)", "conduction_bottom_at": "zone-boundary point k = (0.5, 0, −0.5)", "least_direct_gap_eV": 2.38, "least_direct_gap_at": "zone-boundary point k = (0.5, 0, 0)", "band_gap_with_spin_orbit_eV": 2.3, "least_direct_gap_with_spin_orbit_eV": 2.36}, "measured": ["Measured: band gap 2.25 eV (experimental gap quoted from McCarthy and Kanatzidis).", "Measured: optical gap 2.25 eV (at an unstated temperature)."], "ground_state": {"method": "r²SCAN+rVV10", "program": "dft", "energy_above_hull_meV_per_atom": 0, "band_gap_eV": 1.8, "band_gap_with_spin_orbit_eV": 1.79, "magnetic_order": "none"}, "notes_on_the_results": {"notes": ["At their nearest, the two edges' k-points lie 0.29 Å⁻¹ apart."]}, "run_times": {"this_property": ["HSE06 single point with band energies, 2 runs (32 atoms, 6 k-points): 35 s (bands at 3 k-points) and 55 s (bands at 7 k-points) on 32 vCPUs (AMD EPYC).", "HSE06+SOC single point with band energies (32 atoms, 6 k-points, bands at 3 k-points): 3.3 min on 32 vCPUs (AMD EPYC).", "Together these used 2.6 vCPU-hours."]}}